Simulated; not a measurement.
{"formula": "Ca13Sc6F43", "space_group": "R3", "property": "refractive index and optical absorption", "method": {"name": "r²SCAN by independent particles, moved to HSE06's gap, without excitons, local fields, phonons or spin–orbit coupling", "program": "dft", "known_error": "We have no test on magnets, and in our tests on 54 other crystals with direct gaps over 1.2 eV, it missed the refractive index measured below the gap by 3% on average."}, "notes": ["The onsets share the error of HSE06's gap. We have no test on such magnets, and in our tests on 44 magnetic insulators of 3d metals HSE06 missed the measured gap by 0.7 eV on average.", "Coordinates of k are in the reciprocal axes of the conventional cell.", "The remaining notes are on the crystal's structure and ground state.", "r²SCAN can choose the wrong magnetic order, or give one to a crystal that really has none."], "caution": "Some of these results are doubtful; see the notes after them.", "values": {"refractive_index_at_long_wavelengths": 2.12, "electronic_permittivity": 4.47, "refractive_index_at_589_nm": 1.49, "refractive_index_at_589_nm_by_polarisation": {"across c": 1.5, "along c": 1.47}, "birefringence_at_long_wavelengths": 0.038, "birefringence_at_589_nm": 0.034, "abbe_number": null, "onset_of_direct_absorption_at_1_per_μm_eV": 0.46, "onset_above_band_gap_eV": 0.0, "onset_of_direct_absorption_at_10_per_μm_eV": 0.78, "direct_absorption_at_589_nm_per_μm": 2.8, "efficiency_of_an_ideal_solar_cell_0.5_μm_thick_by_direct_absorption_percent": 4.2}, "structure": {"cell": {"a": 16.482, "c": 9.395}, "sites": [["Ca", "3a", 0, 0, 0], ["Ca", "9b", 0.0321, 0.7644, 0.3166], ["Ca", "9b", 0.0692, 0.5065, 0.6411], ["Ca", "9b", 0.0975, 0.398, 0.2973], ["Ca", "9b", 0.1741, 0.7697, 0.6402], ["Sc", "9b", 0.0167, 0.8701, 0.6461], ["Sc", "9b", 0.1411, 0.0161, 0.3036], ["F", "3a", 0, 0, 0.4273], ["F", "9b", 0.0128, 0.909, 0.2229], ["F", "9b", 0.0173, 0.88, 0.8853], ["F", "9b", 0.0308, 0.7509, 0.5694], ["F", "9b", 0.0374, 0.756, 0.0613], ["F", "9b", 0.0692, 0.5025, 0.8882], ["F", "9b", 0.0713, 0.5167, 0.3917], ["F", "9b", 0.0817, 0.1899, 0.468], ["F", "9b", 0.0879, 0.3841, 0.5505], ["F", "9b", 0.0874, 0.3899, 0.0453], ["F", "9b", 0.1033, 0.0124, 0.6943], ["F", "9b", 0.1456, 0.0179, 0.063], ["F", "9b", 0.169, 0.7655, 0.3935], ["F", "9b", 0.1895, 0.1129, 0.4712], ["F", "9b", 0.1829, 0.7778, 0.889]], "relaxed_in": "r²SCAN", "starting_structure": "a guess, made by putting other elements into another crystal's structure, and relaxing or resizing it with learned potentials"}, "ground_state": {"method": "r²SCAN", "program": "dft", "energy_above_hull_meV_per_atom": 8, "magnetic_order": "ferromagnetic", "kind_of_order_is_decided_in_this_method": false}, "notes_on_the_results": {"notes": ["Every transition is moved up by 0.27 eV, which makes the least direct gap 0.46 eV, as in HSE06. That is also its band gap.", "The transition across r²SCAN's least direct gap, at the zone-boundary point k = (0, 1, 0.5), is forbidden or nearly so: its Kane energy 2|p|²/m is under 0.01 eV. No transition at that point up to 3.0 eV higher has a mean Kane energy of 1 eV.", "Some polarisation reaches 1 per μm at 0.46 eV, and at 0.55 eV all of them do, a spread of 0.09 eV. By axis, it is first reached at 0.46 eV across c and 0.55 eV along c.", "Up to 7 eV, the mean ε₂, smoothed by 0.1 eV, has peaks of 4.0 at 0.6 eV, 0.17 at 1.7 eV and 0.28 at 7.0 eV.", "Light of 589 nm lies above the direct gap, so the index there is the real part of a complex one, which we haven't tested and which can change fast with the wavelength. The mean index rises by 0.0655 from 656 to 486 nm, for an Abbe number of 7.2, which doesn't count, since the crystal absorbs at or near those wavelengths.", "The mean indices, the absorption, its onsets and the efficiency are from n and k averaged over the three principal polarisations, whose permittivities are the eigenvalues of the complex tensor. The electronic permittivity is the mean of those eigenvalues in the static limit, and so needn't be the mean index squared. At 589 nm the three polarisations have indices of 1.47, 1.50 and 1.50, and coefficients 4πk/λ of 0.05, 4.1 and 4.1 per μm. Where the polarisations differ much, a real film or powder can be far from their mean, depending on its grains' size and orientation.", "Sunlight (AM1.5G) offers 66.8 mA/cm² above the band gap of 0.46 eV, of which a film 500 nm thick on a mirror, with no reflection at its front, absorbs 25.5. With only the radiative loss of a perfect absorber with that gap, a film's efficiency would be 4.2%. That is as uncertain as the absorption near the edge.", "At photon energies where a polarisation has a negative ε₁ and an ε₂ under 0.05, it reflects light and hardly absorbs it, so its k counts as zero in the absorption, the onsets and the efficiency.", "The shift exceeds the gap that it corrects, so the strength of the absorption near the edge is uncertain. Where that absorption is strong, the index is uncertain too, even at long wavelengths. In a magnet one shift for all transitions is crude, and those within an ion's own shell, which colour many such crystals, are missing.", "The remaining notes are on the crystal's structure and ground state.", "The magnetic order is undecided, since no order with opposed spins was tried.", "In r²SCAN, a gap as narrow as this crystal's is often half the real one, or less."]}, "run_times": {"this_property": ["HSE06 single point (62 atoms, 2×2×2 k-mesh, spin-polarised): 94 s on 16 vCPUs (Intel Xeon).", "HSE06 single point with band energies (62 atoms, 2×2×2 k-mesh, bands at 3 k-points, spin-polarised): 82 s on 32 vCPUs (AMD EPYC).", "r²SCAN single point with independent-particle optics (62 atoms, 4×4×4 k-mesh, 510 bands, k·p interpolation between the k-points, spin-polarised): 5.6 min on 16 vCPUs (Intel Xeon).", "r²SCAN single point with independent-particle optics (62 atoms, 4×4×4 k-mesh, 1 k-point for the optics, 165 empty bands, spin-polarised): 7.1 min on 16 vCPUs (Intel Xeon).", "Together these used 4.5 vCPU-hours."]}}